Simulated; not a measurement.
{"formula": "C13H6F5NO2", "space_group": "P-1", "property": "band gap", "method": {"name": "HSE06, without phonons or spin–orbit coupling, but for the values that name the coupling", "program": "dft", "known_error": ""}, "notes": ["HSE06's band edges were sought on its k-mesh, at points where the ground state's bands lie at or near their edges, and where its own levels pointed to a narrower gap. So a place that symmetry doesn't fix is usually taken from those bands, and is only rough.", "Coordinates of k are in the reciprocal axes of the conventional cell."], "caution": "The crystal's structure or ground state is in some doubt; see the notes after the results.", "values": {"band_gap_eV": 3.56, "gap_type": "indirect, but nearly direct", "valence_top_at": "zone-boundary point k = (0.5, −0.5, 0)", "conduction_bottom_at": "zone-boundary point k = (−0.5, 0.5, 0.5)", "least_direct_gap_eV": 3.58, "least_direct_gap_at": "near k = (−0.53, 0.48, 0.36)", "band_gap_with_spin_orbit_eV": 3.56}, "structure": {"cell": {"a": 5.944, "b": 11.299, "c": 9.37, "alpha": 107.62, "beta": 100.13, "gamma": 110.5}, "sites": [["C", "2i", -0.0034, 0.2883, 0.2345], ["C", "2i", 0.0494, 0.832, 0.1748], ["C", "2i", 0.0791, 0.8804, 0.6541], ["C", "2i", 0.0917, 0.7604, 0.2663], ["C", "2i", 0.1111, 0.3415, 0.7259], ["C", "2i", 0.1725, 0.8206, 0.7434], ["C", "2i", 0.1956, 0.1977, 0.9038], ["C", "2i", 0.1775, 0.1627, 0.4125], ["C", "2i", 0.257, 0.3345, 0.3008], ["C", "2i", 0.3626, 0.3758, 0.8048], ["C", "2i", 0.3458, 0.2709, 0.3895], ["C", "2i", 0.4024, 0.3002, 0.8954], ["C", "2i", 0.4103, 0.5177, 0.1997], ["H", "2i", 0.0749, 0.6652, 0.8355], ["H", "2i", 0.2473, 0.6003, 0.0451], ["H", "2i", 0.2432, 0.1128, 0.481], ["H", "2i", 0.3746, 0.8589, 0.7965], ["H", "2i", 0.3772, 0.5375, 0.6654], ["H", "2i", 0.4521, 0.6941, 0.5594], ["O", "2i", 0.1952, 0.4993, 0.1276], ["O", "2i", 0.3684, 0.6765, 0.0234], ["N", "2i", 0.4422, 0.4418, 0.2818], ["F", "2i", 0.0546, 0.4062, 0.6353], ["F", "2i", 0.244, 0.9848, 0.6303], ["F", "2i", 0.2434, 0.928, 0.1639], ["F", "2i", 0.2361, 0.1269, 0.9884], ["F", "2i", 0.3274, 0.7904, 0.3458]], "relaxed_in": "r²SCAN+rVV10", "starting_structure": "a measured one from the Crystallography Open Database"}, "ground_state": {"method": "r²SCAN+rVV10", "program": "dft", "energy_above_hull_meV_per_atom": 308, "band_gap_eV": 2.86, "magnetic_order": "none"}, "notes_on_the_results": {"notes": ["Spin–orbit coupling doesn't change the gap in r²SCAN on this structure, and so is taken not to change HSE06's.", "The remaining notes are on the crystal's structure and ground state.", "The crystal's relaxation moved far from the starting structure.", "Its volume ends 8% smaller and its cell's c ends 15% shorter than in the measured structure from which it began. The calculation leaves out thermal and zero-point expansion."]}, "run_times": {"this_property": ["HSE06 single point with band energies (54 atoms, 24 k-points, bands at 5 k-points): 51 s on 32 vCPUs (Intel Xeon).", "r²SCAN single point, 2 runs (54 atoms): 5 s (24 k-points) and 20 s (72 k-points) on 16 vCPUs.", "r²SCAN single point with band energies, 3 runs (54 atoms, 24 k-points): from 8 s (bands at 15 k-points) to 15 s (bands at 85 k-points) on 16 vCPUs (AMD EPYC), summing to 36 s.", "r²SCAN+SOC single point with band energies (54 atoms, 24 k-points, with a search for the band edges over many further k-points): 54 s on 16 vCPUs (Intel Xeon).", "Together these used 58 vCPU-minutes.", "Of these, the runs added for a study of the band edges with spin–orbit coupling (methods run: r²SCAN, r²SCAN+SOC) used 31 vCPU-minutes.", "A calculation may also rest on runs that weren't added for it."]}}